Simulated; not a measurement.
{"formula": "CaSnTeO6", "space_group": "P312", "property": "band gap under pressure", "method": {"name": "r²SCAN, from cells of slightly less and more volume with the shape and atoms relaxed, at 0 K", "program": "dft", "known_error": "In our tests of r²SCAN on nine mostly stiff crystals without moments, the gap's dE/d ln V was on average 1.0 eV from the measured one and its dE/dP 7 meV per GPa, though a soft crystal's error per GPa can be many times that."}, "notes": ["The slopes leave out spin–orbit coupling, which can change them.", "The remaining notes are on the crystal's structure and ground state.", "The gap in r²SCAN is typically 20 to 30% too narrow, by our tests."], "structure": {"cell": {"a": 5.282, "c": 5.007}, "sites": [["Ca", "1a", 0, 0, 0], ["Sn", "1d", "1/3", "2/3", 0.5], ["Te", "1f", "2/3", "1/3", 0.5], ["O", "6l", 0.3762, 0.0187, 0.7169]], "relaxed_in": "r²SCAN", "starting_structure": "a calculated one, made by putting other elements into a structure from the Materials Project or the Crystallography Open Database and relaxing it with the learned potential PET-OMat"}, "values": {"gap_slope_with_pressure_meV_per_GPa": 39.0, "gap_slope_with_log_volume_eV": -3.7, "least_direct_gap_slope_with_log_volume_eV": -4.71, "hydrostatic_bulk_modulus_GPa": 94.9}, "ground_state": {"method": "r²SCAN", "program": "dft", "energy_above_hull_meV_per_atom": 0, "band_gap_eV": 3.45, "band_gap_with_spin_orbit_eV": 3.45, "magnetic_order": "none"}, "notes_on_the_results": {"notes": ["With 2% less and more volume (steps of 0.02 in ln V), and the shape and atoms relaxed, the pressure changes by +1.99 and −1.81 GPa, which is a bulk modulus of 94.9 GPa. Each 1% of volume changes a by 0.15% and c by 0.69%.", "The r²SCAN gap changes by +74 meV when squeezed and by −74 meV when stretched, so dE/d ln V is −3.70 eV and dE/dP is 39.0 meV per GPa.", "The least direct gap changes by +95 meV when squeezed and by −93 meV when stretched, so its dE/d ln V is −4.71 eV and its dE/dP is 49.6 meV per GPa."]}, "run_times": {"this_property": ["r²SCAN relaxation in a fixed cell, 5 runs (9 atoms, 392 k-points): from 6 s (1 step) to 10 s (4 steps) on 16 vCPUs (AMD EPYC), summing to 43 s.", "r²SCAN single point with band energies, 3 runs (9 atoms, bands at 40 k-points): from 12 s (96 k-points) to 12 s (81 k-points) on 4 vCPUs (AMD EPYC), summing to 36 s.", "Together these used 14 vCPU-minutes."]}}